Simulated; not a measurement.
{"film": "amorphous SiO₂", "guest": "Rh", "method": "Plane-wave PAW DFT in our DFT code, at Γ, in fixed periodic cells with one added atom of the guest. Many starts were proposed by a learned potential, and r²SCAN found every structure here, with a cutoff of 330 eV, coarse grids and a held total spin. Energies are single points at those structures, with a free spin and the program's search for lower electronic states, in r²SCAN, r²SCAN+rVV10 and PBEsol at 570 eV, and in HSE06 and DD-PBE0 at 510 eV. (The cutoffs are smooth, and the program's warnings quote their upper ends, 10% higher.) Another method may prefer another site, spin or path than r²SCAN's. DD-PBE0 is PBE0 with 1/ε∞ of exact exchange, here 0.47. A full shell with a wide gap was tested for a magnetic state only in r²SCAN. There is no spin–orbit coupling, and no thermal or zero-point term. A cell's highest filled and lowest empty Kohn–Sham levels are given where they lie at the guest, shifted for its images, which can put them outside the gap.", "cells": "The film is modelled by 6 periodic cells, with no surface, which were chosen from 12 for a low energy, a wide gap and few dangling bonds. First the learned potential PET-MAD-S 1.6 quenched them from the melt at a median rate of about 80 K/ps, with springs to keep hot anions from pairing. r²SCAN, in an earlier build of our DFT code, then aged each by keeping whichever of over 100 local disturbances lowered it, and r²SCAN+rVV10 relaxed it to zero stress. This record uses 4 of them.", "check_against_measurements": "We found no measured energy of solution or charge level to check these against. Ten ions' bonds in silica, two silicate glasses and As₂Se₃ were a mean of 3.7% from those in X-ray absorption, and mostly too long, which missed our mark of 3%. The measured ions have compensating charges nearby, which these lack, and six are in a glass of another composition.", "known_errors": "Cells scatter by a median 0.14 eV, and in 10 trials another seed's first search moved the stablest energy by a mean of 0.15 eV (each about 6% of a typical one), and at worst by 0.65 eV. In cells four times as large, 9 energies at charge +1 moved by a mean of 0.02 eV (about 1%), 16 at +2 by 0.10 eV (2%), and 10 at higher charges by 0.25 eV (5%), and at worst by 0.53 eV. About a tenth of charged sites have a potential that is centred away from the guest, and can be further off. VASP's r²SCAN, at the same structures, differed from 21 energies of solution by a mean of 0.04 eV (1.5%). A search twice as hard found a site over 0.1 eV lower for 16 of 81 charges, and ended that much higher for 3. Real films have rarer and deeper sites, and other defects, than a few small cells do, and their density may differ.", "film_alone": {"atoms_in_a_cell": {"O": 72, "Si": 36}, "density_g_per_cm3": 2.24, "r²SCAN_permittivity_at_Γ_as_a_median_of_three_cells": {"static": 3.82, "optical": 2.14}, "gap_at_Γ_eV": {"r²SCAN": 6.39, "r²SCAN+rVV10": 6.27, "PBEsol": 5.66, "HSE06": 7.5, "DD-PBE0": 10.58}}, "definitions": "An energy of solution is that of moving one atom from its own crystal (fcc Rh, relaxed in each semilocal method on a dense mesh), or from the vacuum, to the lowest site found in a cell. Any electrons go to or from the middle of that method's gap. A real contact sets another Fermi level, and each eV higher adds the charge × 1 eV, so a negative energy needn't mean that the metal dissolves. A charge is the whole cell's, and needn't be the guest's oxidation state. Its images are corrected by Kumagai and Oba's scheme. Charges from −1 to +3 were tried. A learned potential relaxed over 100 starts in a cell, in its voids and its bonds, and at each charge r²SCAN relaxed the lowest few and some others. The guest replaces no atom, so a slow reaction with the film could end lower. A charge has values only if r²SCAN leaves no loose electron, hole or spin in the film in at least half of the cells, though the film's own bonds may take up or give a pair of electrons. A level under 0 or over the gap lies in a band. Two of the film's atoms count as bonded up to 0.33 Å over their covalent radii's sum, unless both are Si, Ge, B or P and they share two or more N, O or C neighbours. A bond is listed as broken or made only if their distance also changes by over 0.5 Å, and a metal's contacts with metals, Si or Ge aren't listed.", "stablest_charge_at_mid-gap": {"r²SCAN": "+1", "r²SCAN+rVV10": "+1", "PBEsol": "0", "HSE06": "+1", "DD-PBE0": "+1"}, "its_mean_energy_of_solution_eV": {"from_its_crystal": {"r²SCAN": 3.62, "r²SCAN+rVV10": 3.58, "PBEsol": 4.26}, "from_the_free_atom": {"r²SCAN": -1.79, "r²SCAN+rVV10": -2.2, "PBEsol": -2.41, "HSE06": -1.61, "DD-PBE0": -2.07}}, "references'_moments_μB": {"the_free_atom": 3.0}, "mean_charge_levels_over_the_valence_edge_eV": {"r²SCAN": {"+3/+2": -1.09, "+2/+1": 0.68, "+1/0": 3.35, "0/−1": 4.49}, "r²SCAN+rVV10": {"+3/+2": -1.07, "+2/+1": 0.69, "+1/0": 3.36, "0/−1": 4.47}, "PBEsol": {"+3/+2": -0.96, "+2/+1": 1.04, "+1/0": 2.37, "0/−1": 3.68}, "HSE06": {"+3/+2": -0.51, "+2/+1": 1.53, "+1/0": 4.35, "0/−1": 5.49}, "DD-PBE0": {"+3/+2": 0.84, "+2/+1": 3.14, "+1/0": 6.81, "0/−1": 7.79}}, "methods_agree_on": {"the_stablest_charge": false, "the_sign_from_its_crystal": true, "the_sign_from_the_free_atom": true}, "by_charge": {"−1": {"mean_from_its_crystal_eV": {"r²SCAN": 5.07, "r²SCAN+rVV10": 5.15, "PBEsol": 5.11}, "mean_from_the_free_atom_eV": {"r²SCAN": -0.34, "r²SCAN+rVV10": -0.64, "PBEsol": -1.56, "HSE06": 0.72, "DD-PBE0": 1.95}, "r²SCAN_lowest_sites": {"cell 1": {"from_its_crystal_eV": 5.17, "charge_correction_in_that_eV": 0.45, "film's_bonds_changed": {"broken": {"Si–O": 1}}, "neighbours_Å": "O 1.96, O 2.15, Si 2.20, Si 2.29", "guest's_Bader_charge_e": -0.62, "cell's_moment_μB": 0, "highest_filled_level": {"over_the_film's_valence_edge_eV": 4.83, "share_on_the_guest": 0.8}, "atoms_within_3.6_Å_of_the_guest_xyz": "O -1.36 1.29 -0.57; O 1.72 -1.25 0.32; Si 1.34 1.72 0.29; Si 0.75 -1.93 -0.98; O -0.85 -2.48 -0.95; Si -2.86 0.84 -0.51; O -1.61 -0.61 2.59; Si 3.10 -0.38 0.14; O 0.79 2.59 1.57; O 2.87 1.14 0.65; O 1.34 -1.54 -2.46; O -3.19 -0.41 0.49; O 1.54 2.85 -0.86; Si -2.74 -1.34 1.71"}, "cell 2": {"from_its_crystal_eV": 5.01, "charge_correction_in_that_eV": 0.4, "film's_bonds_changed": {"broken": {"Si–O": 1}}, "neighbours_Å": "O 1.97, Si 2.19, O 2.40, Si 2.42", "guest's_Bader_charge_e": -0.51, "cell's_moment_μB": 0, "highest_filled_level": {"over_the_film's_valence_edge_eV": 4.52, "share_on_the_guest": 0.81}, "lowest_empty_level": {"over_the_film's_valence_edge_eV": 6.52, "share_on_the_guest": 0.51}, "atoms_within_3.6_Å_of_the_guest_xyz": "O -1.04 -0.70 -1.51; Si -1.69 1.40 -0.08; O 2.02 -0.64 -1.12; Si 1.82 1.02 -1.24; O 1.95 1.96 0.11; O 0.93 1.69 -2.45; O -1.35 2.58 -1.22; Si -1.07 -2.17 -2.08; O -2.07 2.11 1.39; O -3.19 0.84 -0.49; O 1.26 -0.62 3.13; O -0.99 -2.73 1.99; O 0.35 -2.92 -1.99"}, "cell 3": {"from_its_crystal_eV": 5.04, "charge_correction_in_that_eV": 0.39, "film's_bonds_changed": {"broken": {"Si–O": 1}}, "neighbours_Å": "O 2.08, O 2.13, Si 2.23, Si 2.31", "guest's_Bader_charge_e": -0.56, "cell's_moment_μB": 0, "highest_filled_level": {"over_the_film's_valence_edge_eV": 4.12, "share_on_the_guest": 0.83}, "lowest_empty_level": {"over_the_film's_valence_edge_eV": 6.81, "share_on_the_guest": 0.42}, "atoms_within_3.6_Å_of_the_guest_xyz": "O 0.72 -0.36 1.91; O -0.54 -0.12 -2.06; Si 2.07 0.70 0.43; Si 0.61 -1.48 -1.66; O 1.40 -2.58 -0.64; O 3.04 -0.62 0.29; Si -0.18 0.01 3.17; O 2.58 1.90 -0.63; O -1.40 -2.75 1.11; O -1.65 -0.61 2.81; O 1.84 -1.08 -2.71; O 2.57 1.45 1.81; Si 2.76 -2.21 0.15"}, "cell 4": {"from_its_crystal_eV": 5.06, "charge_correction_in_that_eV": 0.42, "film's_bonds_changed": {"broken": {"Si–O": 1}}, "neighbours_Å": "O 2.01, O 2.04, Si 2.22", "guest's_Bader_charge_e": -0.5, "cell's_moment_μB": 0, "highest_filled_level": {"over_the_film's_valence_edge_eV": 4.26, "share_on_the_guest": 0.82}, "lowest_empty_level": {"over_the_film's_valence_edge_eV": 6.75, "share_on_the_guest": 0.44}, "atoms_within_3.6_Å_of_the_guest_xyz": "O 1.38 -0.58 -1.34; O -1.26 0.07 1.60; Si -2.05 0.50 -0.70; Si 1.26 1.13 -1.77; Si -1.34 -1.47 2.01; O 0.18 -2.04 2.30; O 1.23 2.67 -1.20; O -1.84 -2.53 0.89; O -3.14 -0.75 -0.58; O -2.79 1.75 0.06; O 2.68 -1.22 1.49; O 0.32 1.02 -3.13; O -2.21 0.91 -2.28; Si 1.54 -1.92 -2.23; Si 1.63 -1.51 2.68"}}}, "0": {"mean_from_its_crystal_eV": {"r²SCAN": 3.77, "r²SCAN+rVV10": 3.81, "PBEsol": 4.26}, "mean_from_the_free_atom_eV": {"r²SCAN": -1.63, "r²SCAN+rVV10": -1.98, "PBEsol": -2.41, "HSE06": -1.01, "DD-PBE0": -0.55}, "r²SCAN_lowest_sites": {"cell 1": {"from_its_crystal_eV": 3.87, "film's_bonds_changed": "none", "neighbours_Å": "O 2.04, O 2.20, Si 2.27, O 2.58", "guest's_Bader_charge_e": 0.02, "cell's_moment_μB": 1.0, "guest's_Hirshfeld_moment_μB": 0.93, "highest_filled_level": {"over_the_film's_valence_edge_eV": 2.85, "share_on_the_guest": 0.83}, "lowest_empty_level": {"over_the_film's_valence_edge_eV": 4.41, "share_on_the_guest": 0.82}, "atoms_within_3.6_Å_of_the_guest_xyz": "O -0.98 0.23 1.78; O 0.93 0.23 -1.98; Si 0.32 1.65 1.51; O -1.28 1.46 -1.69; Si 0.19 1.66 -2.33; O 1.65 2.50 0.96; O -2.33 -0.96 -2.03; O -0.82 2.82 1.39; Si -1.19 -0.84 2.96; Si -2.66 0.61 -1.88; O 1.06 2.81 -1.64; O 2.63 -1.66 -1.46; Si 2.07 -0.73 -2.65; O 0.76 1.50 3.08"}, "cell 2": {"from_its_crystal_eV": 3.7, "film's_bonds_changed": {"broken": {"Si–O": 1}}, "neighbours_Å": "O 2.01, Si 2.21, O 2.41", "guest's_Bader_charge_e": 0.04, "cell's_moment_μB": 1.0, "guest's_Hirshfeld_moment_μB": 0.93, "highest_filled_level": {"over_the_film's_valence_edge_eV": 2.53, "share_on_the_guest": 0.74}, "lowest_empty_level": {"over_the_film's_valence_edge_eV": 4.0, "share_on_the_guest": 0.83}, "atoms_within_3.6_Å_of_the_guest_xyz": "O -0.34 -0.51 -1.92; Si -1.20 1.69 -0.77; O -0.08 0.94 2.22; O -0.20 -2.52 1.26; O -1.57 2.46 0.65; Si -1.61 1.58 2.01; O -2.41 -1.85 -0.04; O 2.02 -0.50 2.30; O -2.65 1.16 -1.28; O 2.68 -0.26 -1.81; O 2.40 2.14 -0.72; Si -0.42 -1.87 -2.71; O -0.59 2.73 -1.88; O -2.73 0.42 1.99; Si 0.92 0.19 3.28; Si -1.82 -2.72 1.19"}, "cell 3": {"from_its_crystal_eV": 3.85, "film's_bonds_changed": {"broken": {"Si–O": 1}}, "neighbours_Å": "O 2.01, Si 2.20, O 2.31, O 2.62", "guest's_Bader_charge_e": -0.01, "cell's_moment_μB": 1.0, "guest's_Hirshfeld_moment_μB": 0.9, "highest_filled_level": {"over_the_film's_valence_edge_eV": 2.72, "share_on_the_guest": 0.77}, "lowest_empty_level": {"over_the_film's_valence_edge_eV": 4.23, "share_on_the_guest": 0.81}, "atoms_within_3.6_Å_of_the_guest_xyz": "O -1.60 -0.54 1.09; Si -1.76 0.72 -1.10; O 1.26 1.21 -1.52; O 1.26 2.12 0.87; O 2.15 -0.16 1.84; O -1.18 1.26 -2.57; O -2.36 2.00 -0.30; Si 1.87 2.42 -0.60; Si 0.39 1.10 -2.92; Si 1.80 1.38 2.21; Si -1.54 -1.34 2.45; O 0.02 -1.52 2.87; O -0.65 -3.19 -0.08; O -2.94 -0.33 -1.43; O -1.68 2.02 2.34; O 0.83 -0.34 -3.46"}, "cell 4": {"from_its_crystal_eV": 3.68, "film's_bonds_changed": {"broken": {"Si–O": 1}}, "neighbours_Å": "O 2.06, Si 2.18, O 2.19, O 2.59, O 2.67", "guest's_Bader_charge_e": -0.02, "cell's_moment_μB": 1.0, "guest's_Hirshfeld_moment_μB": 0.9, "highest_filled_level": {"over_the_film's_valence_edge_eV": 2.76, "share_on_the_guest": 0.73}, "lowest_empty_level": {"over_the_film's_valence_edge_eV": 4.29, "share_on_the_guest": 0.81}, "atoms_within_3.6_Å_of_the_guest_xyz": "O 1.45 1.45 -0.15; Si 0.78 -0.55 -1.96; O -1.35 -1.71 -0.17; O 1.57 -1.22 1.67; O -0.73 -0.02 2.57; Si 0.90 -0.14 2.73; Si 1.32 2.28 1.19; O 0.26 -2.10 -2.23; O 0.16 0.44 -3.09; O -0.21 2.88 1.27; Si -0.76 -2.84 -1.25; O 1.54 1.31 2.50; O 2.38 -0.57 -2.16; Si -2.87 -1.87 0.48; O -3.05 -0.64 1.50"}}}, "+1": {"mean_from_its_crystal_eV": {"r²SCAN": 3.62, "r²SCAN+rVV10": 3.58, "PBEsol": 4.72}, "mean_from_the_free_atom_eV": {"r²SCAN": -1.79, "r²SCAN+rVV10": -2.2, "PBEsol": -1.95, "HSE06": -1.61, "DD-PBE0": -2.07}, "r²SCAN_lowest_sites": {"cell 1": {"from_its_crystal_eV": 3.71, "charge_correction_in_that_eV": 0.38, "film's_bonds_changed": "none", "neighbours_Å": "O 2.28, O 2.34, O 2.47, O 2.54", "guest's_Bader_charge_e": 0.74, "cell's_moment_μB": 2.0, "guest's_Hirshfeld_moment_μB": 1.81, "highest_filled_level": {"over_the_film's_valence_edge_eV": 1.42, "share_on_the_guest": 0.9}, "lowest_empty_level": {"over_the_film's_valence_edge_eV": 3.4, "share_on_the_guest": 0.88}, "atoms_within_3.6_Å_of_the_guest_xyz": "O -1.21 -0.21 1.92; O 0.87 1.05 -1.90; O -0.79 2.31 -0.40; O -2.31 -1.04 -0.17; O 0.79 -2.55 0.52; Si 0.50 2.57 -1.38; Si -2.25 -1.37 1.40; O -1.76 -0.63 -2.62; O 3.03 -1.32 0.09; Si -0.31 -0.07 3.30; O 1.18 -0.62 3.11; Si -3.00 -0.60 -1.58; Si 1.54 0.17 -3.13"}, "cell 2": {"from_its_crystal_eV": 3.5, "charge_correction_in_that_eV": 0.39, "film's_bonds_changed": "none", "neighbours_Å": "O 2.34, O 2.44, O 2.46, O 2.59, O 2.64", "guest's_Bader_charge_e": 0.75, "cell's_moment_μB": 2.0, "guest's_Hirshfeld_moment_μB": 1.8, "highest_filled_level": {"over_the_film's_valence_edge_eV": 1.38, "share_on_the_guest": 0.9}, "lowest_empty_level": {"over_the_film's_valence_edge_eV": 3.54, "share_on_the_guest": 0.88}, "atoms_within_3.6_Å_of_the_guest_xyz": "O 0.10 -2.03 -1.16; O 0.13 2.05 1.31; O 2.30 0.29 -0.81; O 0.38 1.24 -2.24; O -2.39 -1.03 0.48; O -0.41 -1.90 2.02; Si -1.88 -1.22 2.03; O 1.36 0.19 2.80; Si 2.00 1.36 -2.00; O -1.40 -0.62 -2.76; Si 1.29 1.76 2.45; Si -1.15 -2.12 -2.24; O -1.88 0.19 2.84; Si 3.33 -0.84 -0.20; Si 1.57 -2.61 -1.64; Si -0.48 0.51 -3.45; O 2.66 -2.28 -0.50"}, "cell 3": {"from_its_crystal_eV": 3.65, "charge_correction_in_that_eV": 0.41, "film's_bonds_changed": "none", "neighbours_Å": "O 2.37, O 2.38, O 2.46, O 2.47", "guest's_Bader_charge_e": 0.76, "cell's_moment_μB": 2.0, "guest's_Hirshfeld_moment_μB": 1.83, "highest_filled_level": {"over_the_film's_valence_edge_eV": 1.23, "share_on_the_guest": 0.9}, "lowest_empty_level": {"over_the_film's_valence_edge_eV": 3.46, "share_on_the_guest": 0.89}, "atoms_within_3.6_Å_of_the_guest_xyz": "O 2.21 0.87 0.05; O -0.39 1.10 2.08; O 0.47 -1.04 -2.18; O -0.58 1.25 -2.05; O -0.08 -1.31 2.60; Si -0.20 0.10 -3.15; Si 3.25 -0.40 -0.09; Si -0.37 2.71 1.86; Si 0.01 0.12 3.34; O 1.00 3.02 1.04; Si 2.39 2.48 0.42; O 3.02 -1.46 1.10; O 2.98 -1.16 -1.49; Si 1.89 -1.86 -2.43"}, "cell 4": {"from_its_crystal_eV": 3.6, "charge_correction_in_that_eV": 0.39, "film's_bonds_changed": "none", "neighbours_Å": "O 2.22, O 2.28, O 2.37, O 2.43", "guest's_Bader_charge_e": 0.72, "cell's_moment_μB": 2.0, "guest's_Hirshfeld_moment_μB": 1.79, "highest_filled_level": {"over_the_film's_valence_edge_eV": 1.41, "share_on_the_guest": 0.89}, "lowest_empty_level": {"over_the_film's_valence_edge_eV": 3.46, "share_on_the_guest": 0.88}, "atoms_within_3.6_Å_of_the_guest_xyz": "O -0.59 1.20 1.78; O 0.69 -1.08 -1.88; O 0.65 -2.25 0.34; O -2.24 -0.72 0.61; Si 1.33 -2.41 -1.16; Si -1.61 2.34 1.15; O -0.85 2.99 -0.10; O 0.05 1.15 -2.96; Si -3.19 0.34 -0.20; O -2.72 0.22 -1.73; Si 0.18 -0.41 -3.30; Si 0.22 1.09 3.23; O -1.95 -2.35 -1.63; O -2.96 1.76 0.50; Si 0.02 -3.19 1.52; O 1.32 2.98 -1.44"}}}, "+2": {"mean_from_its_crystal_eV": {"r²SCAN": 6.13, "r²SCAN+rVV10": 6.03, "PBEsol": 6.51}, "mean_from_the_free_atom_eV": {"r²SCAN": 0.72, "r²SCAN+rVV10": 0.24, "PBEsol": -0.16, "HSE06": 0.61, "DD-PBE0": 0.08}, "r²SCAN_lowest_sites": {"cell 1": {"from_its_crystal_eV": 6.24, "charge_correction_in_that_eV": 1.64, "film's_bonds_changed": "none", "neighbours_Å": "O 2.05, O 2.07, O 2.12, O 2.13, O 2.44", "guest's_Bader_charge_e": 1.09, "cell's_moment_μB": 1.0, "guest's_Hirshfeld_moment_μB": 0.88, "highest_filled_level": {"over_the_film's_valence_edge_eV": -1.24, "share_on_the_guest": 0.75}, "lowest_empty_level": {"over_the_film's_valence_edge_eV": 0.8, "share_on_the_guest": 0.82}, "atoms_within_3.6_Å_of_the_guest_xyz": "O 0.04 -1.85 -0.90; O 0.59 -0.35 1.95; O -0.25 0.33 -2.08; O -0.25 1.80 1.11; O -2.30 -0.70 -0.39; Si -0.21 -1.29 -2.47; Si 0.01 1.09 2.61; Si -1.55 2.55 0.32; Si 1.41 -1.84 2.02; O -0.94 2.69 -1.18; Si -1.19 1.69 -2.43; Si -0.37 -3.18 0.06; O -1.99 -1.30 2.17; O 0.35 -2.92 1.47; O -2.88 1.63 0.26; Si -2.70 -1.79 0.79; O 2.65 -1.84 1.01; Si -3.26 0.55 -0.89"}, "cell 2": {"from_its_crystal_eV": 6.04, "charge_correction_in_that_eV": 1.6, "film's_bonds_changed": "none", "neighbours_Å": "O 2.04, O 2.06, O 2.08, O 2.15, O 2.54, O 2.63", "guest's_Bader_charge_e": 1.14, "cell's_moment_μB": 1.0, "guest's_Hirshfeld_moment_μB": 0.87, "highest_filled_level": {"over_the_film's_valence_edge_eV": -0.94, "share_on_the_guest": 0.75}, "lowest_empty_level": {"over_the_film's_valence_edge_eV": 0.97, "share_on_the_guest": 0.8}, "atoms_within_3.6_Å_of_the_guest_xyz": "O -1.60 1.20 -0.35; O -0.20 -1.05 -1.76; O 1.68 -1.12 0.48; O -0.37 1.19 1.76; O -0.27 -1.77 1.81; O 1.33 1.00 -2.03; Si -1.88 1.69 1.22; Si 1.29 -1.52 2.05; Si 0.19 0.19 -2.85; Si -2.06 1.83 -1.85; O 1.52 -0.22 2.95; O -1.22 0.97 -2.94; Si 0.61 1.09 3.13; Si 3.05 -1.52 -0.38; Si -0.91 -2.52 -2.18; O -2.76 -1.73 1.16"}, "cell 3": {"from_its_crystal_eV": 6.09, "charge_correction_in_that_eV": 1.56, "film's_bonds_changed": "none", "neighbours_Å": "O 2.08, O 2.10, O 2.13, O 2.15, O 2.38", "guest's_Bader_charge_e": 1.13, "cell's_moment_μB": 1.0, "guest's_Hirshfeld_moment_μB": 0.88, "highest_filled_level": {"over_the_film's_valence_edge_eV": -1.29, "share_on_the_guest": 0.75}, "lowest_empty_level": {"over_the_film's_valence_edge_eV": 0.75, "share_on_the_guest": 0.65}, "atoms_within_3.6_Å_of_the_guest_xyz": "O -0.03 1.41 1.52; O 0.01 -1.72 -1.20; O 0.66 -0.94 1.80; O -1.09 0.97 -1.57; O -2.17 -0.92 -0.34; Si -1.35 -2.37 -0.45; Si 0.28 0.33 2.80; Si -2.43 -0.04 -1.74; O -0.73 -2.95 0.93; Si 0.66 -2.65 1.75; Si 0.24 3.05 1.19; O 0.91 3.23 -0.29; Si -0.56 1.86 -2.90; Si 0.83 -2.43 -2.47; O 0.79 1.11 -3.33"}, "cell 4": {"from_its_crystal_eV": 6.15, "charge_correction_in_that_eV": 1.58, "film's_bonds_changed": "none", "neighbours_Å": "O 2.05, O 2.07, O 2.14, O 2.17, O 2.48", "guest's_Bader_charge_e": 1.14, "cell's_moment_μB": 1.0, "guest's_Hirshfeld_moment_μB": 0.89, "highest_filled_level": {"over_the_film's_valence_edge_eV": -1.13, "share_on_the_guest": 0.77}, "lowest_empty_level": {"over_the_film's_valence_edge_eV": 0.56, "share_on_the_guest": 0.65}, "atoms_within_3.6_Å_of_the_guest_xyz": "O -0.54 -1.43 -1.37; O 0.04 1.69 1.19; O -1.94 0.90 -0.04; O 0.75 -1.21 1.64; O 0.24 0.73 -2.36; Si -1.57 2.14 1.02; Si -0.88 -0.45 -2.69; Si 1.50 2.13 1.86; Si -1.30 -2.85 -0.86; O -0.90 -3.05 0.68; Si 0.13 -2.78 1.86; Si 1.35 -0.57 3.10; O -2.35 0.18 -2.48; O 2.01 0.83 2.69; Si -3.07 0.97 -1.28; O 2.56 2.35 0.68"}}}, "+3": {"mean_from_its_crystal_eV": {"r²SCAN": 10.42, "r²SCAN+rVV10": 10.22, "PBEsol": 10.3}, "mean_from_the_free_atom_eV": {"r²SCAN": 5.01, "r²SCAN+rVV10": 4.44, "PBEsol": 3.63, "HSE06": 4.87, "DD-PBE0": 4.53}, "r²SCAN_lowest_sites": {"cell 1": {"from_its_crystal_eV": 10.92, "charge_correction_in_that_eV": 3.53, "film's_bonds_changed": {"made": {"Si–O": 1}}, "neighbours_Å": "O 1.94, O 2.04, O 2.07, O 2.08, O 2.15, O 2.19", "guest's_Bader_charge_e": 1.36, "cell's_moment_μB": 0, "lowest_empty_level": {"over_the_film's_valence_edge_eV": -0.53, "share_on_the_guest": 0.61}, "atoms_within_3.6_Å_of_the_guest_xyz": "O -1.67 -0.66 -0.73; O 0.85 -1.58 -0.98; O -0.92 -0.81 1.67; O -1.35 1.58 0.19; O 0.56 0.61 -1.98; O 1.61 0.26 1.45; Si -2.32 0.85 -1.04; Si -2.02 -1.80 0.81; Si 0.74 -0.95 -2.56; Si 0.54 -2.91 0.00; Si -0.37 2.98 0.13; Si 1.11 1.66 2.29; O 0.91 2.71 1.07; O 1.30 -2.43 1.34; O -1.07 -2.99 0.25; Si 2.36 -1.25 1.75; Si -0.24 2.01 -2.57; O -0.35 1.51 2.94; O -1.81 1.53 -2.40; O 0.09 3.09 -1.42"}, "cell 2": {"from_its_crystal_eV": 9.85, "charge_correction_in_that_eV": 3.37, "film's_bonds_changed": {"broken": {"Si–O": 1}, "made": {"Si–O": 1}}, "neighbours_Å": "O 1.82, O 2.06, O 2.13, O 2.15", "guest's_Bader_charge_e": 1.48, "cell's_moment_μB": 2.0, "guest's_Hirshfeld_moment_μB": 1.47, "lowest_empty_level": {"over_the_film's_valence_edge_eV": -1.51, "share_on_the_guest": 0.63}, "atoms_within_3.6_Å_of_the_guest_xyz": "O -1.05 -0.98 1.13; O 0.94 0.61 -1.73; O -0.69 -1.20 -1.63; O 0.49 1.29 1.64; Si 0.02 -0.28 -2.86; O 2.82 -0.64 -0.41; O 0.84 -2.93 -0.57; Si 2.65 0.50 -1.54; O -1.21 2.83 0.39; Si -0.56 -2.88 -1.35; Si -0.57 2.64 1.87; Si -1.27 -1.66 2.60; Si 1.69 1.00 2.82"}, "cell 3": {"from_its_crystal_eV": 10.7, "charge_correction_in_that_eV": 3.41, "film's_bonds_changed": "none", "neighbours_Å": "O 2.02, O 2.04, O 2.06, O 2.10, O 2.26, O 2.30", "guest's_Bader_charge_e": 1.39, "cell's_moment_μB": 0, "lowest_empty_level": {"over_the_film's_valence_edge_eV": -1.09, "share_on_the_guest": 0.62}, "atoms_within_3.6_Å_of_the_guest_xyz": "O 0.50 1.81 -0.76; O -0.55 -0.46 -1.91; O -1.56 1.28 0.40; O 1.54 -1.07 -0.94; O -0.47 -1.93 1.06; O 0.21 0.97 2.08; Si -1.46 1.03 2.08; Si 1.04 -0.64 -2.47; Si -0.98 2.60 -0.56; O 2.12 -1.86 1.37; Si 2.88 -1.29 0.07; O -1.97 -0.41 2.54; Si -2.02 -1.84 1.78; Si 0.92 -2.94 1.22; O 1.79 0.76 -2.72; Si 1.78 2.15 -1.87; Si -2.13 -0.87 -2.50; O 3.42 0.17 0.29"}, "cell 4": {"from_its_crystal_eV": 10.2, "charge_correction_in_that_eV": 3.26, "film's_bonds_changed": {"broken": {"Si–O": 1}, "made": {"Si–O": 1}}, "neighbours_Å": "O 1.87, O 2.07, O 2.07, O 2.07", "guest's_Bader_charge_e": 1.39, "cell's_moment_μB": 2.0, "guest's_Hirshfeld_moment_μB": 1.43, "lowest_empty_level": {"over_the_film's_valence_edge_eV": -1.2, "share_on_the_guest": 0.59}, "atoms_within_3.6_Å_of_the_guest_xyz": "O 1.18 -1.00 1.05; O -1.04 0.72 -1.63; O 1.05 1.77 -0.22; O -1.06 -1.72 0.45; O 1.21 -0.04 -2.39; O -1.94 0.19 1.86; Si 0.23 -2.33 1.38; Si -2.52 -1.00 0.91; Si 0.02 0.94 -2.93; Si 0.05 3.12 0.09; O -3.12 -0.38 -0.44; O -1.53 2.78 -0.07; Si -2.55 -0.03 -1.90; Si 2.75 1.62 -0.22; O 3.15 0.14 -0.76; Si 2.79 -0.35 -2.24"}}}}, "doubts": ["Some of these results are doubtful; see the notes after them."], "notes_on_the_results": {"doubts": ["At charge +3, the cells' sites rank quite differently in PBEsol than in r²SCAN, so the mean there is probably too high, and its levels unsure."]}, "run_times": ["the guest's starting places, by geometry alone, 4 runs: 7 to 8 s each on 4 vCPUs (AMD EPYC).", "relaxations with a learned potential, and not DFT, 40 runs (109 atoms): 5 to 27 s each on one shared H100.", "relaxations at each charge, in r²SCAN at the searches' cutoff, in our DFT code, 4 runs (109 atoms): 242 to 278 s each on one H200.", "single points in r²SCAN, then r²SCAN+rVV10, then PBEsol, with the search for lower states, in our DFT code, 24 runs (108 to 109 atoms): 39 to 427 s each on 8 vCPUs (AMD EPYC, Intel Xeon).", "single points in HSE06, then DD-PBE0, with the search for lower states, in our DFT code, 21 runs (108 to 109 atoms): 13 to 53 s each on one H200.", "single points in HSE06, then DD-PBE0, with the search for lower states, in our DFT code, 3 runs (109 atoms): 34 to 38 s each on one H100.", "relaxations of the film with the guest taken out, in r²SCAN at the searches' cutoff, in our DFT code, 4 runs (108 atoms): 166 to 345 s each on 4 vCPUs (AMD EPYC).", "relaxations at each charge, in r²SCAN at the searches' cutoff, in our DFT code, 2 runs (109 atoms): 732 to 834 s each on 4 vCPUs (AMD EPYC).", "the free atom in r²SCAN, in our DFT code (1 atoms): 34 s on 8 vCPUs (AMD EPYC).", "the free atom in r²SCAN+rVV10, in our DFT code (1 atoms): 91 s on 8 vCPUs (Intel Xeon).", "the free atom in PBEsol, in our DFT code (1 atoms): 21 s on 8 vCPUs (AMD EPYC).", "the free atom in HSE06, in our DFT code (1 atoms): 59 s on 8 vCPUs (Intel Xeon).", "the free atom in DD-PBE0, in our DFT code (1 atoms): 75 s on 8 vCPUs (AMD EPYC).", "the guest's own crystal, relaxed in r²SCAN, in our DFT code (1 atoms): 12 s on 8 vCPUs (AMD EPYC).", "the guest's own crystal, relaxed in r²SCAN+rVV10, in our DFT code (1 atoms): 25 s on 8 vCPUs (Intel Xeon).", "the guest's own crystal, relaxed in PBEsol, in our DFT code (1 atoms): 13 s on 8 vCPUs (AMD EPYC)."]}